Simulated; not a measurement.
{"defect": "a vacancy of O", "place": "0.4 Å into the amorphous SiO₂ from interface 3, the second interface of SiO₂ with HfO₂", "stack": "HfO₂/SiO₂ on Si(001)", "series": ["the O vacancy in a stack of HfO₂/SiO₂ on Si(001), by its depth at interface 3, the second interface of SiO₂ with HfO₂"], "model": "The clean cell has 289 atoms and is 10.9 × 10.9 Å in the plane. It repeats 16 Å of Si, 6 Å of amorphous SiO₂, 10 Å of amorphous HfO₂ and 6 Å of amorphous SiO₂, with no vacuum. The cell is a periodic stack of 16 Å of Si(001), at its own r²SCAN lattice in the plane, and 10 Å of amorphous HfO₂, of about 9.5 g/cm³, with 6 Å of amorphous SiO₂ between them on each side. The channel's two faces have 24 Si–O and 4 Si–H bonds, and 2 Si–Si between their own atoms. The film has just enough oxygen to close every shell. The learned potentials NEP89 and PET-MAD melted the film and cooled it over about 160 ps, with restraints that kept the faces' chosen bonds, the layers and a small dipole, and kept it from crystallising. It was chosen from several such quenches for a clean gap and a weak field in the channel, in r²SCAN. r²SCAN made and undid 24 defects in it, to let it settle, and relaxed its atoms and its period. A real interface has many local structures, and this is only one model.", "method": "Plane-wave PAW DFT in our DFT code, with waves that fade out about a cutoff of 510 eV and end at 561, the one k-point (¼, ¼, ¼) and 0.01 eV of Gaussian smearing. The meta-GGA r²SCAN and the screened hybrid HSE06 each relaxed all the atoms, at a fixed lattice. The learned potential PET-MAD, which knows no charge, relaxed 42 starts near this site and proposed 10 forms. Rough neutral single points, and then the relaxed states' orbitals, suggested which charges could be stable with the Fermi level between about -1.6 and 2.7 eV on HSE06's scale below. No charge past ±4 was tried, nor past ±2 in a cell that differs from the clean one only by an O atom or an added H. r²SCAN relaxed the likeliest forms, and some that were built by rule, with the charge +2, +1 or 0. In each charge that it held, it also relaxed any new form among the lowest two that another learned potential found from those forms and 32 or more distortions. That search had two rounds, whose starts and forms are counted together, repeats included. The second had more and other distortions, and handed up to twice as many forms to r²SCAN. HSE06 relaxed the lowest of them and further starts, with the charge +2, +1 or 0. Each charge's lowest state was then solved again, in every functional, with a free spin and a search for lower electronic states. A charge counts only if it stays at the defect. Its periodic images are removed by this study's own solution of Komsa and Pasquarello's model, with a Gaussian charge and a fitted dipole between layers of calculated permittivity, lined up at the far atoms. As a check, HSE06 relaxed each state again in a cell of twice the area, without that search. A layer's band edges are calculated apart, in the same functional on a k-mesh, and lined up by the potential at its inner atoms. They are the bulk material's, and lack a thin layer's confinement, though a monolayer's are those of the lone sheet. A crystal's have r²SCAN's shift from spin–orbit coupling, which nothing else has, and a glass's lie in the tails of its bands. No energy has vibrations or temperature.", "known_errors": "Against 10 measured levels of dangling bonds at Si and SiC under SiO₂, HSE06 was 0.58 eV off on average (28% of the gap). That failed our check, as it did no better between like cases than predicting no change. On Si its +1/0 levels were on average 0.31 eV too low (28%), and its 0/−1 levels 0.13 eV too high (12%). On SiC those of a C adatom over a second-layer C, which may not be the measured centre, were 2.01 eV too high (62%). Against 46 measured levels of main-group defects in bulk crystals, placed in the middle of such stacks' channels, HSE06 gave a value for 43, and was 0.13 eV off on average (7% of the gap). That missed our marks, but beat predicting no change between like cases. Against 24 measured levels of transition metals placed likewise, HSE06 was 0.18 eV off on average (13% of the gap). That passed our check. Against 9 measured levels in insulators, which are less surely assigned, HSE06 gave a value for 7, and was 0.54 eV off on average (8% of the insulator's calculated gap), mostly too low. That missed our marks, but beat predicting no change between like cases. Against 36 measured valence offsets at insulators, HSE06 was 0.73 eV off on average (36% of their size), mostly too low. That missed our marks, but beat predicting no change between like cases. HSE06's isotropic hyperfine couplings were a median of 22% from 9 measured ones. That missed our marks, but beat predicting no change between like cases. This stack's HSE06 barrier for holes from Si into amorphous SiO₂, as a mean over its interfaces, is 0.61 eV (14%) under the median of 4 laboratories' measurements. This stack's HSE06 barrier for holes from amorphous HfO₂ into amorphous SiO₂, as a mean over its interfaces, is 0.54 eV (53%) under the median of 2 laboratories' measurements. This stack's HSE06 barrier for electrons from the valence edge of Si into amorphous SiO₂, as a mean over its interfaces, is 0.63 eV (15%) under the median of 2 laboratories' measurements. A 4×4 k-mesh moved r²SCAN's formation energies of seven defects by up to 0.03 eV (about 1%) in a stack on Si that is 12 Å wide, and a Si vacancy's by 0.18 eV (about 5%) in one of 11 Å. The search for forms had one round unless the method says two, and it can miss a lower one, above all in a glass. After one round, a harder search put some charge over 0.1 eV lower in r²SCAN in 18 of 70 random defects, by 0.55 eV on average (19% of those formation energies) and up to 1.3. After two, a third round did so in 8 of 50 others, by 0.47 eV on average (23% of those formation energies) and up to 1.0. A state with fewer than two unpaired electrons had our DFT code's light search for lower electronic states, and its standard one lowered none of 180 such states. In 139 defects, VASP's r²SCAN levels on the same structures differed by 0.02 eV on average (0.8% of the first layer's HSE06 gap).", "notes": ["A cell of twice the area moves HSE06's energy of charge +2 by -0.17 eV, so the values aren't converged to better than that.", "The defect may have further levels in its own layer's wider gap, since a charge whose orbital lies in the bands of Si can't be kept on it here.", "At a level outside the gap of Si, one of the two charges would in time give its carrier to those bands. It stays at the defect here, since this thin cell's gap is wider or its own atoms hold it."], "conventions": "Edges, levels and orbitals count from each functional's own valence edge of Si, where that layer comes nearest to the defect. A formation energy has the Fermi level there, and exchanges atoms with O₂ molecules. Atoms keep their numbers in the clean stack. The near atoms' places count from the defect's centre, with z across the layers. Each is at its periodic image nearest that, so a bond may cross the cell's edge. An IAO charge is an atom's charge in our DFT code's intrinsic atomic orbitals. A distortion includes any shift of whole layers against each other, which so small a cell can exaggerate.", "the_site_in_the_clean_stack_in_HSE06": {"atoms": [{"atom": "O186", "bonds_angstrom": ["Si 1.608", "Hf 2.107", "Hf 2.256"], "bond_angles_degrees": [98.0, 107.0, 133.9], "iao_charge": -0.85}], "distances_between_its_neighbours_angstrom": [2.95, 3.42, 3.51]}, "band_edges_eV": {"HSE06": {"Si": {"valence": 0.0, "conduction": 1.13}, "amorphous HfO₂": {"valence": -3.22, "conduction": 2.34}, "amorphous SiO₂": {"valence": -3.85, "conduction": 3.62}}, "HISS": {"Si": {"valence": 0.0, "conduction": 1.41}, "amorphous HfO₂": {"valence": -3.63, "conduction": 2.73}, "amorphous SiO₂": {"valence": -4.37, "conduction": 4.17}}, "TASK": {"Si": {"valence": 0.0, "conduction": 1.0}, "amorphous HfO₂": {"valence": -2.97, "conduction": 2.35}, "amorphous SiO₂": {"valence": -3.62, "conduction": 4.87}}, "r²SCAN": {"Si": {"valence": 0.0, "conduction": 0.76}, "amorphous HfO₂": {"valence": -2.72, "conduction": 1.73}, "amorphous SiO₂": {"valence": -3.26, "conduction": 3.1}}, "G₀W₀ from HSE06, in the bulk crystal, on HSE06's scale, with no like correction to the defect's levels": {"known_error": "G₀W₀'s edges aren't shown to be better than the hybrids'. It has no vertex terms or vibrations, its gap of Si is 1.41 eV, or 26% over the 1.12 measured at room temperature, and a start from r²SCAN made seven crystals' gaps 6 to 15% narrower.", "Si": {"valence": -0.55, "conduction": 0.86}}}, "lowest held charges as the Fermi level rises through the gap of Si": {"HSE06": ["0"], "HISS": ["0"], "TASK": ["0"], "r²SCAN": ["0"]}, "charge_transition_levels": [{"charges": "+2/+1", "eV": {"HSE06": 0.98, "HISS": 1.15, "TASK": 0.78, "r²SCAN": 0.67}, "against Si": {"in the gap": ["HSE06", "HISS", "TASK", "r²SCAN"]}, "in_HSE06": {"both_charges_can_be_the_lowest": false, "mass_weighted_distortion_angstrom_root_u": 6.7, "from the edges of Si, eV": {"over_valence": 0.98, "under_conduction": 0.14}, "from the edges of amorphous HfO₂, eV": {"over_valence": 4.2, "under_conduction": 1.36}, "from the edges of amorphous SiO₂, eV": {"over_valence": 4.83, "under_conduction": 2.64}, "eV in a cell of twice the area": 1.23}}, {"charges": "+2/0", "eV": {"HSE06": -0.23, "HISS": -0.05, "TASK": -0.46, "r²SCAN": -0.48}, "against Si": {"under the valence edge": ["HSE06", "HISS", "TASK", "r²SCAN"]}, "in_HSE06": {"both_charges_can_be_the_lowest": true, "mass_weighted_distortion_angstrom_root_u": 11.8, "note": "The two charges differ in their bonds, so the distortion and any relaxation energy include that rebonding, which may have a barrier.", "from the edges of Si, eV": {"over_valence": -0.23, "under_conduction": 1.35}, "from the edges of amorphous HfO₂, eV": {"over_valence": 2.99, "under_conduction": 2.56}, "from the edges of amorphous SiO₂, eV": {"over_valence": 3.62, "under_conduction": 3.85}, "eV in a cell of twice the area": -0.14}}, {"charges": "+1/0", "eV": {"HSE06": -1.43, "HISS": -1.26, "TASK": -1.7, "r²SCAN": -1.63}, "against Si": {"under the valence edge": ["HSE06", "HISS", "TASK", "r²SCAN"]}, "in_HSE06": {"both_charges_can_be_the_lowest": false, "mass_weighted_distortion_angstrom_root_u": 12.7, "note": "The two charges differ in their bonds, so the distortion and any relaxation energy include that rebonding, which may have a barrier.", "from the edges of Si, eV": {"over_valence": -1.43, "under_conduction": 2.56}, "from the edges of amorphous HfO₂, eV": {"over_valence": 1.78, "under_conduction": 3.77}, "from the edges of amorphous SiO₂, eV": {"over_valence": 2.42, "under_conduction": 5.06}, "eV in a cell of twice the area": -1.51}}], "U = E(q+1) + E(q−1) − 2E(q), in eV, by q": {"+1": {"HSE06": -2.41, "HISS": -2.41, "TASK": -2.48, "r²SCAN": -2.31}}, "charge_states": [{"charge": "+2", "formation_energy_eV": {"HSE06": 5.91, "HISS": 5.99, "r²SCAN": 6.64}, "in_HSE06": {"net_spin_moment_mu_B": 0, "atoms": [{"atom": "Si222", "bonds_angstrom": {"O191": 1.593, "O178": 1.609, "O258": 1.638, "O153": 1.687}, "bond_angles_degrees": [96.5, 102.6, 106.4, 108.1, 119.8, 121.3], "iao_charge": 1.69, "iao_charge_in_the_clean_stack": 1.73}, {"atom": "Hf170", "bonds_angstrom": {"O171": 1.96, "O207": 1.979, "O162": 1.998, "O248": 2.154, "O184": 2.169}, "iao_charge": 1.66, "iao_charge_in_the_clean_stack": 1.63}, {"atom": "Hf278", "bonds_angstrom": {"O157": 1.949, "O235": 2.033, "O184": 2.066, "O226": 2.096, "O145": 2.143, "O191": 2.255}, "iao_charge": 1.63, "iao_charge_in_the_clean_stack": 1.61}], "distances_across_the_defect_angstrom": {"Si222–Hf278": 3.68, "Hf170–Hf278": 3.85, "Si222–Hf170": 4.44}, "new_bonds_angstrom": {"O153–Si222": 1.69}, "largest_move_of_a_host_atom_angstrom": {"within 5 Å": 1.01, "beyond": 0.23}, "localised_orbitals": [{"eV": 1.79, "spin": "both", "filling": 0.0, "share_on_the_near_atoms": 0.52, "largest_shares": {"Hf278": 0.19, "Hf170": 0.11, "Hf266": 0.1, "O184": 0.08}}], "included_correction_for_periodic_images_eV": -0.28, "near_atoms_angstrom": {"O184": [1.81, 1.27, -0.33], "Hf170": [-0.15, 2.19, -0.5], "O191": [0.69, -1.9, -1.12], "Hf278": [2.34, -0.72, -0.14], "O157": [1.78, -0.59, 1.72], "Si222": [-0.88, -2.13, -1.2], "O248": [-0.17, 1.17, -2.39], "O258": [-1.44, -2.35, 0.33], "O178": [-1.82, -1.02, -1.88], "O162": [-2.13, 1.97, -0.34], "O213": [-1.63, -0.87, 2.43], "O171": [-0.13, 2.9, 1.33], "Si131": [-1.26, -2.38, 2.01], "O180": [0.42, 1.16, 3.13], "Si203": [1.9, 0.61, 2.82], "O226": [2.76, -0.77, -2.19], "Si154": [-0.61, 2.35, 2.78], "O207": [0.57, 3.59, -1.7], "O235": [3.03, -2.61, -0.44], "O145": [4.25, 0.1, 0.4], "O153": [-1.53, -3.46, -2.02]}}, "change of HSE06's formation energy in a cell of twice the area, eV": -0.17, "higher_forms_without_the_electronic_search": {"r²SCAN": [{"eV_higher": 0.26, "net_spin_moment_mu_B": 0, "new_bonds_angstrom": {"O153–Si222": 1.72, "O165–Hf202": 2.54, "Si222–O233": 1.81, "Si222–O246": 1.75}, "broken_bonds_angstrom": {"O133–Hf202": 3.0, "Si222–O258": 3.1}}]}}, {"charge": "+1", "formation_energy_eV": {"HSE06": 6.89, "HISS": 7.15, "r²SCAN": 7.31}, "in_HSE06": {"net_spin_moment_mu_B": 1, "atoms": [{"atom": "Si222", "bonds_angstrom": {"O191": 1.583, "O178": 1.609, "O258": 1.643, "O153": 1.68}, "bond_angles_degrees": [96.6, 103.9, 107.1, 107.6, 118.2, 121.7], "iao_charge": 1.68, "iao_charge_in_the_clean_stack": 1.73}, {"atom": "Hf170", "bonds_angstrom": {"O171": 1.977, "O162": 1.995, "O207": 2.064, "O184": 2.173, "O248": 2.186}, "iao_charge": 1.46, "iao_charge_in_the_clean_stack": 1.63}, {"atom": "Hf278", "bonds_angstrom": {"O157": 1.953, "O184": 2.022, "O235": 2.109, "O226": 2.122, "O191": 2.201, "O145": 2.501}, "iao_charge": 1.42, "iao_charge_in_the_clean_stack": 1.61}], "distances_across_the_defect_angstrom": {"Hf170–Hf278": 3.39, "Si222–Hf278": 3.5, "Si222–Hf170": 4.31}, "new_bonds_angstrom": {"O153–Si222": 1.68}, "largest_move_of_a_host_atom_angstrom": {"within 5 Å": 1.08, "beyond": 0.3}, "hirshfeld_spins": {"Hf170": 0.36, "Hf278": 0.36}, "hyperfine_couplings_MHz": [{"atom": "Hf170", "isotope": "Hf-177", "isotropic": 245.4, "principal_values": [232.1, 236.0, 268.1]}, {"atom": "Hf278", "isotope": "Hf-177", "isotropic": 202.6, "principal_values": [189.9, 199.1, 218.8]}, {"atom": "Hf266", "isotope": "Hf-177", "isotropic": 32.0, "principal_values": [31.7, 31.9, 32.4]}, {"atom": "O184", "isotope": "O-17", "isotropic": -15.6, "principal_values": [-23.1, -12.3, -11.3]}], "localised_orbitals": [{"eV": 0.03, "spin": "up", "filling": 1.0, "share_on_the_near_atoms": 0.89, "largest_shares": {"Hf170": 0.3, "Hf278": 0.28, "O184": 0.08, "O191": 0.06}}], "included_correction_for_periodic_images_eV": -0.11, "near_atoms_angstrom": {"Hf170": [-0.12, 2.0, -0.47], "Hf278": [2.02, -0.62, -0.21], "O191": [0.63, -2.02, -1.19], "O184": [1.97, 1.39, -0.39], "O157": [1.83, -0.54, 1.74], "Si222": [-0.95, -2.16, -1.25], "O248": [-0.15, 1.1, -2.46], "O258": [-1.49, -2.35, 0.29], "O178": [-1.87, -1.04, -1.94], "O162": [-2.11, 1.94, -0.34], "O213": [-1.6, -0.87, 2.43], "O171": [-0.08, 2.83, 1.32], "Si131": [-1.27, -2.38, 1.97], "O180": [0.47, 1.18, 3.22], "Si203": [1.95, 0.65, 2.83], "O226": [2.68, -0.76, -2.22], "Si154": [-0.56, 2.34, 2.78], "O235": [2.93, -2.51, -0.42], "O207": [0.56, 3.51, -1.69], "O145": [4.3, 0.15, 0.46], "O153": [-1.59, -3.47, -2.07]}}, "change of HSE06's formation energy in a cell of twice the area, eV": 0.08}, {"charge": "0", "formation_energy_eV": {"HSE06": 5.46, "HISS": 5.89, "r²SCAN": 5.68}, "in_HSE06": {"net_spin_moment_mu_B": 0, "atoms": [{"atom": "Si222", "bonds_angstrom": {"O178": 1.669, "O191": 1.68, "O258": 1.725, "Hf170": 2.972}, "bond_angles_degrees": [96.3, 97.7, 102.8, 108.0, 114.6, 134.3], "iao_charge": 1.02, "iao_charge_in_the_clean_stack": 1.73}, {"atom": "Hf170", "bonds_angstrom": {"O162": 1.987, "O171": 1.987, "O207": 2.052, "O248": 2.19, "O184": 2.203, "Si222": 2.972}, "iao_charge": 1.5, "iao_charge_in_the_clean_stack": 1.63}, {"atom": "Hf278", "bonds_angstrom": {"O157": 1.969, "O184": 2.043, "O235": 2.054, "O226": 2.104, "O191": 2.15, "O145": 2.232}, "iao_charge": 1.55, "iao_charge_in_the_clean_stack": 1.61}], "distances_across_the_defect_angstrom": {"Si222–Hf170": 2.97, "Si222–Hf278": 3.0, "Hf170–Hf278": 3.62}, "new_bonds_angstrom": {"Hf170–Si222": 2.97}, "largest_move_of_a_host_atom_angstrom": {"within 5 Å": 0.35, "beyond": 0.09}, "localised_orbitals": [{"eV": -1.72, "spin": "both", "filling": 1.0, "share_on_the_near_atoms": 0.87, "largest_shares": {"Si222": 0.41, "Hf170": 0.11, "O191": 0.08}}], "included_correction_for_periodic_images_eV": 0.0, "near_atoms_angstrom": {"Si222": [-0.61, -0.97, -0.6], "Hf170": [-0.11, 1.96, -0.5], "O191": [0.75, -1.9, -0.92], "O184": [1.99, 1.32, -0.36], "Hf278": [2.35, -0.68, -0.15], "O258": [-1.41, -2.09, 0.44], "O157": [1.93, -0.58, 1.77], "O248": [-0.13, 1.07, -2.5], "O178": [-1.66, -1.13, -1.89], "O162": [-2.09, 2.0, -0.41], "O171": [-0.05, 2.78, 1.31], "O213": [-1.61, -0.89, 2.7], "Si131": [-1.24, -2.34, 2.08], "O180": [0.55, 1.17, 3.21], "Si203": [2.03, 0.64, 2.82], "O226": [2.69, -0.74, -2.23], "Si154": [-0.52, 2.3, 2.76], "O207": [0.5, 3.49, -1.71], "O235": [3.18, -2.52, -0.53], "O145": [4.37, 0.11, 0.35]}}, "change of HSE06's formation energy in a cell of twice the area, eV": 0.0, "higher_forms_without_the_electronic_search": {"r²SCAN": [{"eV_higher": 2.93, "net_spin_moment_mu_B": 0, "new_bonds_angstrom": {"O153–Si222": 1.71, "O165–Hf274": 2.29}, "broken_bonds_angstrom": {"Hf136–O165": 2.97}}]}}], "to_add_to_HSE06's_formation_energies_eV": {"with O from amorphous SiO₂ that is in equilibrium with the element Si": -4.29}, "agreement_of_the_functionals": {"formation_energies_of_one_sign": "3 of 3"}, "run_times": ["r²SCAN relaxation in our DFT code, 12 runs (288 to 289 atoms): 156 to 1,526 s each on 16 vCPUs (AMD EPYC, Intel Xeon, Intel Xeon 6975P-C).", "search of the defect's forms with the learned potential PET-MAD, 2 runs (288 atoms): 273 to 287 s each on 16 vCPUs (Intel Xeon).", "r²SCAN single point with a search for lower states in our DFT code, 4 runs (288 to 289 atoms): 184 to 732 s each on 32 vCPUs (AMD EPYC, Intel Xeon).", "r²SCAN rough single points on the proposed forms in our DFT code, 2 runs (288 atoms): 116 to 484 s each on 16 vCPUs (AMD EPYC, Intel Xeon).", "relaxations with a learned potential, and not DFT, 6 runs (288 atoms): 6 to 12 s each on one shared H100.", "HSE06 relaxation in our DFT code, 4 runs (288 to 289 atoms): 470 to 1,550 s each on 32 vCPUs (AMD EPYC, Intel Xeon).", "HSE06 single point with a search for lower states in our DFT code, 5 runs (288 to 289 atoms): 69 to 144 s each on one H100.", "HISS single point with a search for lower states in our DFT code, 3 runs (288 atoms): 85 to 95 s each on one H100.", "HISS single point with a search for lower states in our DFT code (289 atoms): 100 s on one H200.", "TASK single point with a search for lower states in our DFT code, 3 runs (288 atoms): 19 to 22 s each on one H100.", "TASK single point with a search for lower states in our DFT code (289 atoms): 215 s on 32 vCPUs (AMD EPYC).", "r²SCAN relaxation in our DFT code (289 atoms): 15 s on one H100.", "HSE06 relaxation in our DFT code (578 atoms): 81 s on one H200.", "HSE06 relaxation in our DFT code, 3 runs (577 atoms): 78 to 146 s each on one H100."]}